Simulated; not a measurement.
{"formula": "CsRbBeI4", "space_group": "P2_1/m", "property": "orbital make-up of the electronic states", "method": {"name": "r²SCAN+rVV10, with Löwdin's projections of the states", "program": "our DFT code", "known_error": "In our tests on 61 crystals, our DFT code and VASP agreed within 0.05 eV on a centre and 1 point on a share nine times in ten, but another choice of orbitals often changes a share by 10 to 60% of itself, and typically moves a centre by 0.1 eV, or by 0.3 for an early metal's d and 0.7 for a metal's p."}, "notes": ["Our DFT code projects the states on free atoms' orbitals, made orthogonal by Löwdin's method, and our own script averages over energy, so counts and shares are approximate.", "A shell's centre is the mean energy of the middle 80% of its filled states, over all its element's atoms, and its marks are the means around their 10% and 90% points. Its count includes its share of the bonds, so a formally empty shell has one too.", "Energies are from the valence-band top, and states are counted down to −17 eV. A shell may have gaps between its marks, so its centre is a mean and needn't be a level. Weight in a distant band can pull a mark far out, and the centre too.", "The shares of the highest filled and the lowest empty state are means over any states that are degenerate with them. Those within 0.3 eV can differ, since a flatter band nearby can outweigh that state.", "The empty d shell of Cs isn't projected on, so the other atoms' shares take in part of that weight.", "These states are calculated without spin–orbit coupling, which would split Cs 5p, I 5p and Rb 4p.", "The remaining notes are on the crystal's structure and ground state.", "The gap of a halide in r²SCAN+rVV10 is typically 25 to 35% too narrow, by our tests.", "With spin–orbit coupling a gap in r²SCAN+rVV10 is usually too narrow, so it needn't be nearer the real one than the gap without."], "caution": "Some of these results are doubtful; see the notes after them.", "values": {"filled_shells": {"Cs 5p": {"electrons_per_atom": 6.0, "centre_eV": -7.35, "lower_mark_eV": -7.4, "upper_mark_eV": -7.3}, "Rb 4p": {"electrons_per_atom": 6.0, "centre_eV": -9.81, "lower_mark_eV": -9.9, "upper_mark_eV": -9.8}, "I 5p": {"electrons_per_atom": 5.4, "centre_eV": -1.15, "lower_mark_eV": -2.7, "upper_mark_eV": -0.3}}, "shares_within_0.3_eV_of_the_valence_band_top_percent": {"I 5p": 98, "the rest": 2}, "shares_within_0.3_eV_of_the_conduction_band_bottom_percent": {"I 5p": 10, "the rest": 90}, "shares_of_the_highest_filled_state_percent": {"I 5p": 98, "the rest": 2}, "shares_of_the_lowest_empty_state_percent": {"I 5p": 2, "the rest": 98}}, "structure": {"cell": {"a": 7.293, "b": 7.912, "c": 10.675, "beta": 110.71}, "sites": [["Cs", "2e", 0.1567, 0.25, 0.3972], ["Rb", "2e", 0.3046, 0.25, 0.9696], ["Be", "2e", 0.6651, 0.25, 0.7779], ["I", "2e", 0.8379, 0.25, 0.0223], ["I", "2e", 0.8934, 0.25, 0.66], ["I", "4f", 0.4615, 0.0008, 0.7196]], "relaxed_in": "r²SCAN+rVV10", "starting_structure": "a calculated one from the Alexandria database"}, "ground_state": {"method": "r²SCAN+rVV10", "program": "our DFT code", "energy_above_hull_meV_per_atom": 0, "magnetic_order": "none"}, "notes_on_the_results": {"notes": ["The highest energy at which Cs 5p holds most of the states is −7.27 eV, and the next band begins 3.40 eV above that. The highest energy at which Rb 4p holds most of the states is −9.72 eV, and the next band begins 2.25 eV above that.", "The rest of the states lies in shells that aren't named, such as most elements' outer s, or in no orbital, as between the atoms. At the conduction-band bottom it is so large that the named shells are a poor description. Most metals' empty p shells aren't projected on, so their neighbours' counts and shares take in part of that weight."]}, "run_times": {"this_property": ["Our DFT code, r²SCAN+rVV10 single point with density of states (14 atoms, 48 k-points, 336-point k-mesh for the density of states): 52 s on 16 vCPUs (Intel Xeon)."]}}